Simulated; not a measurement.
{"formula": "RhV2S4", "space_group": "C2/m", "property": "band gap", "method": {"name": "HSE06, without phonons or spin–orbit coupling", "program": "dft", "known_error": "In our tests HSE06 left no gap in two magnets that are measured to have one of about 1 eV or more."}, "notes": ["The calculation keeps the crystal's symmetry, so it could miss a gap that needs orbitals or charges to order, or atoms to pair.", "The remaining notes are on the crystal's structure and ground state.", "Without a U, r²SCAN can turn an insulating sulfide or selenide with moments into a metal, as r²SCAN did GaV₄S₈ in our tests, though most such metals had no gap in HSE06 either.", "r²SCAN can give a metal moments that are too large, or that the real one lacks, and can choose the wrong order."], "caution": "The crystal's structure or ground state is in some doubt; see the notes after the results.", "values": {"band_gap_eV": 0.0}, "structure": {"cell": {"a": 12.299, "b": 3.403, "c": 5.955, "beta": 115.83}, "sites": [["Rh", "2a", 0, 0, 0], ["V", "4i", 0.2628, 0, 0.3006], ["S", "4i", 0.113, 0, 0.4448], ["S", "4i", 0.3643, 0, 0.0212]], "relaxed_in": "r²SCAN", "starting_structure": "a calculated one, made by putting other elements into a structure from the Materials Project or the Crystallography Open Database and relaxing it with the learned potential PET-OMat"}, "ground_state": {"method": "r²SCAN", "program": "dft", "energy_above_hull_meV_per_atom": 43, "band_gap_eV": 0.0, "magnetic_order": "antiferromagnetic"}, "notes_on_the_results": {"notes": ["The bands touch, cross or nearly do, so any gap is under 0.05 eV.", "The band edges aren't followed once the gap has closed, so how far the bands overlap or have crossed is unknown.", "The remaining notes are on the crystal's structure and ground state.", "A non-collinear magnetic order, of which none was calculated, is likely to be lower.", "In its magnetic order, a distortion strains the crystal by up to 0.2% and shifts atoms by up to 0.02 Å, which is averaged out in the structure that is given."]}, "run_times": {"this_property": ["HSE06 single point with band energies, 2 runs (14 atoms, 72 k-points, bands at 12 k-points, spin-polarised): 76 s to 1.7 min each on 16 vCPUs (AMD EPYC).", "PBEsol+U single point, 2 runs (14 atoms, 18 k-points, spin-polarised): 8 to 15 s each on 4 vCPUs (AMD EPYC).", "PBEsol+U search for the lowest filling of the orbitals (14 atoms, 18 k-points, spin-polarised, light settings): 2.1 min on 4 vCPUs (AMD EPYC).", "Together these used 58 vCPU-minutes."]}}